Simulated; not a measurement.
{"formula": "CdSiP2", "space_group": "I-42d", "property": "the electronic and static permittivities, Born charges and optical vibrations at Γ", "method": {"name": "the dielectric response, starting from the crystal as relaxed in B3LYP", "program": "our DFT code", "run_in": "B3LYP", "by_quantity": ["birefringence: B3LYP, of the electrons alone, at long wavelengths; in size", "refractive index: B3LYP, of the electrons alone, at long wavelengths"], "in_general": "Perturbation theory gives the electronic permittivity and, except in most magnets, the Born charges. Where it can't take the ground state's functional, another stands in. Harmonic vibrations give the ions' part. Against measurements, r²SCAN's electronic permittivity was typically 5% off (HSE06's 2%), at worst 31% high or 66% low, and the top frequency 3%. Across 120 crystals, r²SCAN's static permittivity was typically 4% off below 20, and 21% above. Our DFT code gives the electrons' response and force constants. A repeat uses VASP. Our own scripts take slopes where runs give only forces or Berry phases, impose symmetry and sum rules, find the modes, and apply Gonze and Lee's formulas.", "caveats": ["Our DFT code calculated the response to a field and the vibrations at Γ by perturbation theory in B3LYP, for the relaxed crystal. The force constants come from a coarser k-mesh than usual, and are corrected by the change that r²SCAN shows between the two. The field's k-mesh was a little too coarse. So the response is corrected by two thirds of the change that r²SCAN shows from that mesh to a converged one, since HSE06's electronic permittivity changed by about that share in our tests.", "Those differ slightly, which adds to the error of any difference between the runs, and can by itself fail a check."]}, "values": {"electronic_permittivity": 8.99, "static_permittivity": 11.7, "refractive_index": 2.998, "birefringence": 0.045, "lowest_optical_vibration_at_Γ_in_cm⁻¹": 75, "highest_vibration_at_Γ_without_the_longitudinal_shift_in_cm⁻¹": 462, "highest_vibration_at_Γ_with_the_longitudinal_shift_in_cm⁻¹": 490}, "structure": {"cell": {"a": 5.757, "c": 10.645}, "sites": [["Cd", "4a", 0, 0, 0], ["Si", "4b", 0, 0, 0.5], ["P", "8d", 0.2974, 0.25, 0.125]], "relaxed_in": "B3LYP", "starting_structure": "a calculated one from the Open Quantum Materials Database"}, "notes_on_the_results": {"notes": ["Our DFT code calculated the response to a field and the vibrations at Γ by perturbation theory in B3LYP, for the relaxed crystal. The force constants come from a coarser k-mesh than usual, and are corrected by the change that r²SCAN shows between the two. The field's k-mesh was a little too coarse. So the response is corrected by two thirds of the change that r²SCAN shows from that mesh to a converged one, since HSE06's electronic permittivity changed by about that share in our tests. Uncorrected, its mean is 8.86.", "Electronic permittivity ε∞, with the ions held: 9.08 in the plane of a and b and 8.81 along c, with a mean of 8.99. Well below the gap and above the vibrations, the mean gives a refractive index of 2.998, and the birefringence is 0.045, with the lower index for a field along c.", "Born charges in e, as means over directions: Cd +2.12 (principal values +1.77, +2.30 and +2.30), Si +2.27, P −2.20 (principal values −2.46, −2.21 and −1.92).", "Static permittivity, with the ions free and the cell held: 11.9 in the plane of a and b and 11.2 along c, with a mean of 11.7. Of the 2.69 that the ions add to the mean, 0.75 comes from the vibration at 153 cm⁻¹ (kinetic energy 39% Cd, 33% P and 28% Si), 0.70 from that at 462 cm⁻¹ (56% Si and 44% P) and 0.37 from that at 298 cm⁻¹ (85% P). The lowest vibration that adds 0.1 or more is at 112 cm⁻¹ (39% Cd, 33% Si and 29% P), and adds 0.14. The polar vibrations' mean frequency, weighted by what each adds and taken over inverse squares, is 215 cm⁻¹. That leaves out those under 112 cm⁻¹, which together add only 0.03.", "Optical vibrations at Γ, without the longitudinal shift, in cm⁻¹: 75* (×2), 90, 112*, 153* (×2), 252* (×2), 274* (×2), 293, 298*, 313, 317, 366, 425, 428* (×2), 459*, 462* (×2). Those marked * are infrared-active. The lowest one's kinetic energy is 85% Cd and 13% P, and the highest one's 56% Si and 44% P. With the field that a long polar wave brings, the highest frequency in any direction is 490 cm⁻¹."]}, "run_times": {"this_calculation": ["Our DFT code, B3LYP DFPT Γ-point phonons with their ground state (8 atoms, 32 k-points): 5.2 min on 16 vCPUs (AMD EPYC).", "Our DFT code, r²SCAN DFPT Γ-point phonons with their ground state (8 atoms, 32 k-points): 23 s on 4 vCPUs (Intel Xeon).", "Our DFT code, r²SCAN DFPT Γ-point phonons with their ground state (8 atoms, 5×5×5 k-mesh): 12 s on 16 vCPUs (AMD EPYC).", "Our DFT code, B3LYP single point (8 atoms, 3×3×3 k-mesh): 9 s on 16 vCPUs (AMD EPYC).", "Our DFT code, B3LYP DFPT permittivity and Born charges with their ground state (8 atoms, 3×3×3 k-mesh): 98 s on 16 vCPUs (AMD EPYC).", "Our DFT code, B3LYP DFPT permittivity and Born charges with their ground state (8 atoms, 5×5×5 k-mesh): 4.5 min on 32 vCPUs (AMD EPYC).", "Our DFT code, r²SCAN DFPT permittivity and Born charges with their ground state (8 atoms, 3×3×3 k-mesh): 47 s on 4 vCPUs (Intel Xeon).", "Our DFT code, r²SCAN DFPT permittivity and Born charges with their ground state (8 atoms, 5×5×5 k-mesh): 36 s on 16 vCPUs (AMD EPYC).", "Our DFT code, r²SCAN DFPT permittivity and Born charges with their ground state (8 atoms, 5×5×5 k-mesh, 5×5×5 k-mesh for the density and further k-points of its own for the field's response): 14 s on 16 vCPUs (AMD EPYC).", "Together these used 4.6 vCPU-hours."]}}